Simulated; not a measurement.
{"formula": "ReBr4", "space_group": "C2/m", "property": "relaxed structure and formation energy", "method": {"name": "r²SCAN+rVV10", "program": "our DFT code", "known_error": "On crystals of molecules or chains in our tests, it missed measured formation enthalpies by 0.07 eV per atom and volumes by 3% on average. Its competing phases and elements may have used any of our builds. Put on one zero, their energies agreed within 0.13 meV per atom in nine of ten, but about one magnetic run in fifty ended in another state."}, "notes": ["The values with spin–orbit coupling rest on a further run, with no atom moved and the spins started along c. All the others leave it out. In our tests on six compounds, our DFT code and VASP differed by 0.01 eV per atom on average in the coupling's effect on the formation energy.", "The hull is built from a list of measured and predicted phases of these elements, in the same method. Most of those were relaxed by a learned potential and then loosely by DFT, which in a few left the potential's cell as it was.", "In our tests the cohesive energies of 22 transition metals missed by 0.4 eV per atom on average, and a compound carries its elements' errors in proportion.", "A label such as Br1 counts that element's sites, in the structure's order.", "The formation energy is relative to hcp Re and solid Br₂.", "Without a U, the gap in r²SCAN+rVV10 of a compound with moments on an open d shell can be several times too narrow.", "With spin–orbit coupling a gap in r²SCAN+rVV10 is usually too narrow, so it needn't be nearer the real one than the gap without.", "The magnetic orders were compared without spin–orbit coupling, which is strong on Re, and can change which is lowest.", "r²SCAN+rVV10 can choose the wrong magnetic order, or give one to a crystal that really has none."], "values": {"formation_energy_eV_per_atom": -0.379, "energy_above_hull_meV_per_atom": 14, "cohesive_energy_eV_per_atom": 3.16, "band_gap_eV": 1.07, "gap_is_direct": false, "least_direct_gap_eV": 1.14, "density_g_per_cm3": 6.29, "volume_Å3_per_atom": 26.73, "magnetic_order": "antiferromagnetic", "kind_of_order_is_decided_in_this_method": true, "net_moment_μB_per_formula_unit": 0.0, "formation_energy_with_spin_orbit_eV_per_atom": -0.365, "band_gap_with_spin_orbit_eV": 0.87, "dimensions_of_bonding": 1, "is_polar": false, "nearest_neighbours_Å": {"Re–Br": 2.45}, "neighbours": {"Re": "6 Br (2 at 2.45, 2 at 2.48 and 2 at 2.62 Å) and 1 Re at 2.76 Å [ReBr₆ octahedron, angles 81 to 112°]", "Br1": "2 Re at 2.48 Å (68° apart)", "Br2": "2 Re at 2.62 Å (99° apart)", "Br3": "1 Re at 2.45 Å"}, "lowest_mixture_of_other_formulas": [{"formula": "ReBr5", "space_group": "P-1", "share_of_atoms": 0.6, "formation_energy_eV_per_atom": -0.356, "structure_is_from": "OQMD"}, {"formula": "ReBr3", "space_group": "R-3m", "share_of_atoms": 0.4, "formation_energy_eV_per_atom": -0.439, "structure_is_by_analogy": true}], "energy_above_that_mixture_meV_per_atom": 10}, "measured": ["Measured on ReBr4 (phase not stated): density 5.47 g/cm³."], "structure": {"cell": {"a": 12.274, "b": 6.754, "c": 8.474, "beta": 130.45}, "sites": [["Re", "4g", 0, 0.2046, 0], ["Br", "4i", 0.2191, 0, 0.186], ["Br", "4i", 0.3189, 0, 0.845], ["Br", "8j", 0.0221, 0.2373, 0.3079]], "relaxed_in": "r²SCAN+rVV10", "before_relaxation": {"source": "a calculated one, made by putting other elements into a structure from the Materials Project or the Crystallography Open Database and relaxing it with the learned potential PET-OMat", "space_group": "C2/m", "cell": {"a": 13.553, "b": 6.771, "c": 9.215, "beta": 130.75}, "sites": [["Re", "4g", 0, 0.2008, 0], ["Br", "4i", 0.2032, 0, 0.1774], ["Br", "4i", 0.3351, 0, 0.855], ["Br", "8j", 0.0178, 0.2333, 0.2824]]}}, "notes_on_the_results": {"notes": ["DFT reaches this structure both by itself and after a learned potential has taken the relaxation's first steps. No distortion of lower symmetry was looked for, except any that an order of spins or orbitals brings, so the crystal may be unstable against one.", "Through its 6 Br, Re shares edges with 2 Re.", "The strongest bonds, judged by their lengths, form chains, and the shortest contact between those is Br–Br at 3.61 Å.", "The crystal lies 14 meV per atom above another structure of this formula, one built by analogy with a form of ReCl₄, in space group P2/c. That structure has a formation energy of −0.393 eV per atom and 28.0 Å³ per atom, and is listed with 20 atoms in its primitive cell. On its own mesh of k-points, that structure's gap is 1.2 eV in r²SCAN+rVV10 (a full calculation may find another magnetic order, and a gap that differs by about 1 eV).", "The band gap is indirect, from the zone-boundary point k = (0, 0, 0.5) to a point near k = (0.25, 0.5, 0.25). The least direct gap lies at Γ. Here k is in the reciprocal axes of the conventional cell."]}, "run_times": {"relaxation_and_ground_state": ["Our DFT code, r²SCAN+rVV10 single point, 19 runs: from 6 s (10 atoms, 45 k-points, spin-polarised) to 41 s (20 atoms, 24 k-points, spin-polarised, light settings) on 4 vCPUs, summing to 6.0 min.", "Our DFT code, r²SCAN+rVV10 single point, 6 runs (20 atoms, spin-polarised, light settings): from 6 s (24 k-points) to 12 s (36 k-points) on 16 vCPUs (AMD EPYC), summing to 55 s.", "Our DFT code, r²SCAN+rVV10 relaxation, 6 runs (spin-polarised): from 7 s (10 atoms, 144 k-points, 2 steps) to 27 s (20 atoms, 96 k-points, 2 steps) on 16 vCPUs (AMD EPYC), summing to 1.8 min.", "Our DFT code, r²SCAN+rVV10 relaxation, 2 runs (10 atoms, spin-polarised): 20 s (36 k-points, 6 steps) and 21 s (45 k-points, 2 steps) on 4 vCPUs (Intel Xeon).", "Our DFT code, r²SCAN+rVV10 relaxation, 2 runs (spin-polarised): 3 s (20 atoms, 96 k-points, 2 steps) and 5 s (10 atoms, 72 k-points, 7 steps) on one H100 GPU.", "Our DFT code, r²SCAN+rVV10 single point, 2 runs (10 atoms, 45 k-points, spin-polarised): 12 to 22 s each on 4 vCPUs.", "Our DFT code, r²SCAN+rVV10 relaxation, 2 runs (10 atoms, 144 k-points, spin-polarised): 60 s (11 steps) and 62 s (2 steps) on 4 vCPUs.", "Our DFT code, r²SCAN+rVV10 relaxation (10 atoms, 144 k-points, spin-polarised, 9 steps): 5 s on one H100 GPU.", "Our DFT code, r²SCAN+rVV10 single point with band energies, 3 runs (10 atoms, 192 k-points, spin-polarised): from 18 s (bands at 51 k-points) to 30 s (bands at 11 k-points) on 16 vCPUs, summing to 73 s.", "Our DFT code, r²SCAN+rVV10 single point with band energies (10 atoms, 3×3×3 k-mesh, bands at 12 k-points, spin-polarised): 11 s on 4 vCPUs (Intel Xeon 6975P-C).", "Our DFT code, r²SCAN+rVV10+SOC single point with band energies, 2 runs (10 atoms, 3×3×3 k-mesh): 59 s (bands at 12 k-points) and 6.2 min (with a search for the band edges over many further k-points) on 16 vCPUs (AMD EPYC).", "Together these used 3.6 vCPU-hours and 13 s of an H100."]}}